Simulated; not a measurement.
{"formula": "Ba2Cu2P2Te2O13", "space_group": "C2/c", "property": "vacancy", "of": {"defect": "Ba vacancy", "charge": 0}, "method": {"name": "r²SCAN supercell, relaxed in a fixed cell", "program": "dft", "known_error": "In 25 pure metals the vacancy's energy was 0.3 eV from the measured one on average and up to 1.1 eV off, and five vacancies other than O's in compounds with a gap were 0.2 to 1.1 eV too low; no alloy or metallic compound was checked, and of magnetic compounds only two oxides, whose O vacancies were 0.3 and 0.9 eV too high."}, "notes": ["It is in a ferrimagnetic supercell of 126 atoms that repeats every 11.8 Å.", "In the compound the chemical potential of Ba is at most its element's, and wherever it is lower, the vacancy costs less by as much.", "Only the neutral defect was calculated, though in a crystal with a gap a charged one may cost less.", "The values leave out spin–orbit coupling.", "The remaining notes are on the crystal's structure and ground state.", "r²SCAN can choose the wrong magnetic order, or give one to a crystal that really has none."], "caution": "Some of these results are doubtful; see the notes after them.", "values": {"formation_energy_with_its_atom_put_in_its_element_eV": 10.01, "the_same_with_no_atom_moved_eV": 11.08, "element_as": "bcc Ba (space group Im-3m)", "change_of_net_moment_muB": 2.0}, "structure": {"cell": {"a": 17.657, "b": 7.375, "c": 9.192, "beta": 99.95}, "sites": [["Ba", "8f", 0.1439, 0.1304, 0.6069], ["Cu", "4c", 0.25, 0.25, 0], ["Cu", "4e", 0, 0.1923, 0.25], ["P", "8f", 0.1637, 0.3325, 0.2676], ["Te", "8f", 0.0587, 0.3459, 0.9293], ["O", "4e", 0, 0.7821, 0.25], ["O", "8f", 0.0001, 0.2074, 0.46], ["O", "8f", 0.1109, 0.1679, 0.2879], ["O", "8f", 0.1155, 0.4705, 0.1627], ["O", "8f", 0.1413, 0.1878, 0.9297], ["O", "8f", 0.1962, 0.4131, 0.4177], ["O", "8f", 0.2316, 0.2573, 0.1993]], "relaxed_in": "r²SCAN", "starting_structure": "a measured one from the Crystallography Open Database"}, "ground_state": {"method": "r²SCAN", "program": "dft", "energy_above_hull_meV_per_atom": 0, "magnetic_order": "ferrimagnetic"}, "notes_on_the_results": {"notes": ["Relaxing moves the nearest atoms: 10 O by 0.01 to 0.20 Å outwards.", "The crystal's gap in r²SCAN is 1.68 eV, and the vacancy leaves 4.0 empty states in it, about 0.5 eV above the valence band.", "Many real oxides, nitrides and halides trap a hole on one or two anions beside a cation's vacancy, and a functional without exact exchange tends to spread it. So such a vacancy's empty levels may lie much deeper in the gap, and nothing here shows that it is a shallow acceptor.", "A learned potential (PET-OMat) gave DFT its first guess, and found no other low minimum by pushing the atoms around this vacancy. From the undistorted crystal, DFT reached the same energy. Four further starting structures for DFT had a new bond between two of the vacancy's anions. Those gave no clearly lower form. Also relaxed: the same site from a starting structure with bonded anions, 0.10 eV higher (its largest move is O's 0.32 Å); the same site from a starting structure with bonded anions, 1.92 eV higher (its largest move is O's 1.22 Å and its shortest new contact is O–O at 1.52 Å).", "The remaining notes are on the crystal's structure and ground state.", "Its opposed Cu moments are equal, as in an antiferromagnet, and it counts as ferrimagnetic only because no symmetry relates their sites.", "Without a U, the gap in r²SCAN of a compound with moments on an open d shell can be several times too narrow."]}, "run_times": {"this_property": ["The learned potential PET-OMat, relaxations of a supercell with a vacancy (125 atoms, 1 defect position): 2.5 min on 16 vCPUs (Intel Xeon).", "r²SCAN relaxation in a fixed cell, 7 runs (4 k-points, spin-polarised): from 3.4 min (126 atoms, 8 steps) to 9.9 min (125 atoms, 14 steps) on 16 vCPUs (Intel Xeon), summing to 46 min.", "r²SCAN single point, 5 runs (spin-polarised): from 45 s (42 atoms, 12 k-points) to 7.7 min (125 atoms, 12 k-points) on 16 vCPUs (Intel Xeon), summing to 19 min.", "Together these used 18 vCPU-hours.", "Its runs, timed or not, include those on the perfect crystal, but not any shared ones behind its element's energy."]}}